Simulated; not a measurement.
{"formula": "Mg5Zn2", "space_group": "C2/c", "property": "surface energy and work function", "of": {"face": "(0 0 1)", "termination": "Mg, with Zn at 0.11 Å beneath it as cut"}, "method": {"name": "r²SCAN on a slab", "program": "dft", "known_error": "In our r²SCAN tests, work functions were 0.2 eV too low on average and up to 0.7 (37 faces of 16 crystals), and five elements' mean surface energies within 21% of measurement; compounds' are untested."}, "notes": ["The surface stress is rough: in our test on one face of a metal, it went from 0.8 to 1.9 N/m with the mesh and the thickness.", "The cut breaks 21.4 Mg–Zn (2.73 to 2.97 Å) and 18.7 Mg–Mg (3.07 to 3.37 Å) bonds per nm², for the two new faces together.", "The slab is bare and stoichiometric. A learned potential (PET-OMat) chose its cut and starting positions, from which r²SCAN relaxed it. A reconstruction may have been missed, and no other thickness was tried."], "caution": "Some of these results are doubtful; see the notes after them.", "values": {"surface_energy_J_per_m2": 0.87, "work_function_eV": 3.84, "tensile_surface_stress_averaged_over_directions_N_per_m": 0.1, "outer_atoms_move_out_from_slab_middle_A": {"Mg": -0.52}}, "structure": {"cell": {"a": 14.239, "b": 5.245, "c": 7.697, "beta": 99.54}, "sites": [["Mg", "4e", 0, 0.1688, 0.25], ["Mg", "8f", 0.0988, 0.339, 0.9308], ["Mg", "8f", 0.2158, 0.1321, 0.3182], ["Zn", "8f", 0.1017, 0.1812, 0.5838]], "relaxed_in": "r²SCAN", "starting_structure": "a calculated one from the Alexandria database", "slab": {"atoms": 28, "thickness_A": 15.2, "surface_cell": {"a": 5.24, "b": 7.59, "gamma": 110.2}}}, "ground_state": {"method": "r²SCAN", "program": "dft", "energy_above_hull_meV_per_atom": 37, "magnetic_order": "none"}, "notes_on_the_results": {"notes": ["Relaxing forms new Mg–Zn bonds of 2.81 Å in place of severed ones.", "It moves Zn atoms by up to 1.6 Å, so the values are of a face that has rearranged, and may no longer end as it was cut."]}, "run_times": {"this_property": ["The learned potential PET-OMat, first guess at the structure, which DFT may not use (14 atoms): 11 s on 4 vCPUs (AMD EPYC).", "The learned potential PET-OMat, screening and relaxations of candidate slabs, 4 runs (at most 112 atoms): from 61 s (1 face) to 7.2 min (15 faces) on 16 vCPUs (AMD EPYC), summing to 11 min.", "r²SCAN relaxation in a fixed cell, 3 runs (28 atoms, cell with vacuum): from 15 s (35 k-points, 3 steps) to 55 s (28 k-points, 3 steps) on 16 vCPUs, summing to 91 s.", "r²SCAN single point, 6 runs: from 25 s (28 atoms, 88 k-points, cell with vacuum) to 1.8 min (28 atoms, 66 k-points, cell with vacuum) on 16 vCPUs, summing to 6.5 min.", "Together these used 5.0 vCPU-hours.", "These runs were for 3 cuts of its faces together."]}}